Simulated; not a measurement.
{"fragment": "Ru(chd)(CO)2", "formula": "RuC8H8O2", "abbreviations": {"chd": "1,3-cyclohexadiene, C6H8"}, "face": "Ru(10-15)", "about": "Part of a network of reactions for the thermal atomic layer deposition of Ru on itself. The slab was cut from the crystal at rev-vdW-DF2's lattice (a = 2.711, c = 4.276 Å), and is 7.2 Å thick, with its lowest 50% of atoms held. It has narrow (0001) terraces, between steps of both close-packed sorts. In rev-vdW-DF2's tests of this slab with Cl, CO and an adatom, a finer k-mesh than the energies' moved an energy of adsorption by up to 0.01 eV (0.6%), a wider cell (where the site was the same) by 0.01 eV (0.6%), and more held layers by 0.13 eV (7.0%), where the percentages are of those energies' mean size.", "method": "Plane-wave PAW DFT. rev-vdW-DF2 made the structures and vibrations, from starts that learned potentials proposed, and r²SCAN+rVV10, optB88-vdW and RPBE are single points on those structures. optB88-vdW is close kin to rev-vdW-DF2, so their agreement shows little, and RPBE has no dispersion, so it binds large fragments too weakly. A star marks what is adsorbed. Each fragment is alone in its cell on a clean face, where a film that grows is crowded and rough. Energies are electronic, with no zero-point energy unless they say so. The slab is Ru100, with its lowest 50 atoms held, in a cell of 1.69 nm² by 25 Å, with a dipole correction. Its k-mesh is 2×2 shifted for structures and 2×2 shifted for energies, which are extrapolated from a Gaussian smearing of 0.2 eV. Each energy had a search for lower electronic states. rev-vdW-DF2's also tested for a magnet, and the other methods have spin only where it found one. Free molecules and solids were relaxed in rev-vdW-DF2 too, in cells and meshes of their own, and each method has one cutoff for them and the slab. Atoms count as bonded within 1.22 times the sum of their covalent radii plus 0.1 Å, and hollows of different stacking aren't told apart. Wavenumbers are with the slab held still, so by the reduced mass the stretch of a bond to one of its atoms is too low, by up to about half where that atom is much the lighter.", "search": "The learned potential PET-MAD relaxed 112 starts, which were made by docking it at random sites. It then tried 96 changes to the lowest. Another learned potential relaxed 144 more starts. DFT relaxed 5 of the proposed structures. Its state came from none of those searches' starts, but from a second search or a saddle's descent.", "known_errors": ["Against 9 binding energies of H, O and small molecules on Ru, Rh and Ir, derived from measurements, the mean absolute error was 0.33 eV (29% of the mean size) in rev-vdW-DF2, 0.49 (43%) in r²SCAN+rVV10, 0.33 (29%) in optB88-vdW and 0.29 (25%) in RPBE. In rev-vdW-DF2, all of them were too strong. RPBE's error is mostly that of NH₃ and two alkanes, which it binds too weakly or not at all. In rev-vdW-DF2, 7 differences between them of over 0.2 eV (0.61 on average) were 25% off, and 100% had the right sign. So rev-vdW-DF2 missed our pass mark (0.2 eV and 25%, with differences under 50% off and 85% right in sign). Trends between faces are barely tested. No measured case had a halogen, a precursor or a large ligand, or was on Mo or a compound.", "In all 26 whole reactions that were checked against tabulated enthalpies (of metal halides, carbonyls and RuO₄), all four methods put the way from the gaseous precursor to the film too far uphill, by a mean 1.6 to 1.9 eV a molecule (47% to 57% of the mean size). Their spread doesn't show this error, and how it's shared among the steps is unknown.", "A random 75 early fragments were searched again, about three times as hard and from another seed. In rev-vdW-DF2 that found a state over 0.1 eV lower (3% of a mean formation energy) in 6 of them, by at most 0.8 eV. The larger ones among them had had about 50 to 65 starts on PET-MAD, where later ones have 112."], "first_starts_that_became_something_else_on_PET-MAD": {"Ru(chd)(CO)* + CO*": 7, "RuH(cyclo[CCHCH2CH2CHCH])(CO)2*": 3, "Ru([O][C]12[CH][CH2][CH2][CH][CH]1[CH]2)(CO)*": 1, "Ru(CO)2* + chd*": 1, "others": 2}, "formation_energy_eV": {"reaction": "Ru(solid) + 8 CH4(g) + 2 H2O(g) → Ru(chd)(CO)2* + 14 H2(g)", "rev-vdW-DF2": 5.64, "r²SCAN+rVV10": 6.35, "optB88-vdW": 5.53, "RPBE": 8.85, "range": "3.32 eV, 50% of their mean size (0.82 eV without RPBE)", "signs": "agree"}, "in_rev-vdW-DF2": {"bonded": "Ru to 5 Ru; C to 2 Ru; C to 1 Ru (×4); O to 1 Ru", "bonds_to_the_slab_Å": {"Ru1–Ru(s)": [2.56, 2.65, 2.72, 2.88, 2.99], "C2–Ru(s)": [2.38, 2.4], "C4–Ru(s)": [2.34], "C14–Ru(s)": [2.13], "C16–Ru(s)": [2.03], "C18–Ru(s)": [2.0], "O19–Ru(s)": [2.34]}, "own_bonds_Å": {"Ru1–C4": 2.53, "C2–C4": 1.47, "Ru1–C6": 2.16, "C4–C6": 1.44, "C6–C8": 1.52, "C8–C11": 1.53, "C2–C14": 1.46, "C11–C14": 1.51, "Ru1–C16": 2.02, "C16–O17": 1.2, "Ru1–C18": 2.02, "C18–O19": 1.23}, "bader_charge_e": -0.9, "bader_charges_e": {"Ru1": 0.44, "C2": -0.16, "C4": -0.14, "C6": -0.12, "C8": 0.03, "C11": 0.05, "C14": -0.14, "C16": 0.62, "O17": -1.09, "C18": 0.54, "O19": -1.11}, "work_function_eV": {"clean": 4.87, "with_it": 4.66}, "d_band_centre_of_the_bonded_atoms_when_clean_eV": -1.42, "largest_move_of_a_slab_atom_Å": 0.09, "wavenumbers_cm-1": "49 71 79 106 120 128 141 144 189 198 232 243 274 302 343 354 382 386 391 407 489 512 528 554 685 778 792 816 851 876 896 903 965 1014 1041 1088 1127 1165 1192 1272 1293 1314 1327 1334 1368 1394 1413 1497 1676 2733 2879 2953 2969 2987 3000 3044 3058", "poses_and_their_eV_above_it_on_the_structures_mesh": [["Ru to 5 Ru; C to 2 Ru; C to 1 Ru (×4); O to 1 Ru", 0.0], ["Ru to 5 Ru; C to 1 Ru (×3); C to 2 Ru; O to 1 Ru (×2)", 0.14], ["Ru to 5 Ru; C to 1 Ru (×4); O to 1 Ru", 0.2], ["Ru to 5 Ru; C to 2 Ru; H to 1 Ru; C to 1 Ru (×4)", 0.3]], "structure_Å": "Ru1 0.00 0.00 0.81; C2 1.10 3.34 1.88; H3 2.10 3.74 2.09; C4 0.92 1.92 2.18; H5 1.76 1.43 2.67; C6 -0.40 1.37 2.43; H7 -0.46 0.69 3.29; C8 -1.60 2.29 2.23; H9 -2.46 1.90 2.78; H10 -1.89 2.30 1.16; C11 -1.30 3.74 2.62; H12 -2.16 4.37 2.33; H13 -1.20 3.81 3.72; C14 -0.02 4.27 2.01; H15 0.27 5.26 2.39; C16 1.51 -1.31 1.14; O17 1.56 -2.14 2.00; C18 -1.87 -0.65 1.17; O19 -2.88 -0.66 1.88; Ru(s) -0.43 0.96 -1.52; Ru(s) 0.85 -1.48 -1.51; Ru(s) -1.72 -1.34 -0.70; Ru(s) 1.55 2.05 -0.07; Ru(s) 2.82 -0.38 -0.10; Ru(s) 0.30 4.45 -0.09; Ru(s) -4.26 -1.13 0.05"}, "doubts": ["Some of these results are doubtful; see the notes after them."], "notes_on_the_results": {"doubts": ["In DFT 1 of its 5 starts didn't stay whole, and the lowest of those became Ru(chd)(CO)* + CO*, so this minimum may be a high and short-lived one, whose energy is no guide to how strongly the face binds it."]}, "run_times": ["a search for a fragment's poses with the learned potential PET-MAD (119 atoms): 858 s on 16 vCPUs (AMD EPYC).", "relaxations with a learned potential, and not DFT (119 atoms): 40 s on one shared H100.", "rev-vdW-DF2 relaxation of a slab, 6 runs (100 to 119 atoms): 60 to 1,916 s each on 16 vCPUs (AMD EPYC, Intel Xeon).", "rev-vdW-DF2 single point on a slab, with a search for lower electronic states, 3 runs (100 to 119 atoms): 44 to 728 s each on 16 vCPUs (AMD EPYC).", "r²SCAN+rVV10 single point on a slab, with a search for lower electronic states, 2 runs (100 to 119 atoms): 226 to 299 s each on 16 vCPUs (AMD EPYC).", "optB88-vdW single point on a slab, with a search for lower electronic states, 2 runs (100 to 119 atoms): 54 to 268 s each on 16 vCPUs (AMD EPYC, Intel Xeon).", "RPBE single point on a slab, with a search for lower electronic states, 2 runs (100 to 119 atoms): 59 to 197 s each on 16 vCPUs (Intel Xeon).", "rev-vdW-DF2 force constants of an adsorbate by finite differences in the DFT code, 4 runs (119 atoms): 1,040 to 1,682 s each on 16 vCPUs (AMD EPYC, Intel Xeon)."]}